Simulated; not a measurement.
{"formula": "MoGe2", "space_group": "P6_222", "property": "plasma frequency and Fermi velocity", "method": {"name": "r²SCAN", "program": "The DFT code and BoltzTraP2 26.3.1", "known_error": "In our tests on 28 metals, its plasma frequencies missed the measured ones by 13% in the median and were mostly too high, most of all in the magnets Fe and FeSn, at 1.7 and 2.6 times the measured."}, "notes": ["BoltzTraP2 interpolated the bands from 320 irreducible k-points. The sums over the Fermi surface are at 300 K, without spin–orbit coupling. The plasma frequency is Drude's, unscreened. All electrons are taken to have one mean free path λ, which isn't calculated. Correlations that make electrons heavier are left out."], "caution": "Some of these results are doubtful; see the notes after them.", "values": {"plasma_frequency_eV": 0.48, "rms_fermi_velocity_1e5_m_per_s": 1.67, "resistivity_times_mean_free_path_1e-16_ohm_m2": 396, "lowest_plasma_frequency_eV": 0.4, "highest_plasma_frequency_eV": 0.51, "resistivity_times_mean_free_path_along_best_axis_1e-16_ohm_m2": 356, "resistivity_times_mean_free_path_along_worst_axis_1e-16_ohm_m2": 513}, "structure": {"cell": {"a": 4.805, "c": 6.767}, "sites": [["Mo", "3c", 0.5, 0, 0], ["Ge", "6i", 0.1665, 0.333, 0]], "relaxed_in": "r²SCAN", "starting_structure": "a calculated one from the Alexandria database"}, "ground_state": {"method": "r²SCAN", "program": "dft", "energy_above_hull_meV_per_atom": 93, "magnetic_order": "none"}, "notes_on_the_results": {"notes": ["The plasma frequency is 0.51 eV in the ab plane and 0.40 along c, with a root mean square of 0.48. On their own k-mesh, these sums have 0.047 states per eV and atom at the Fermi level.", "The resistivity times λ is 356 × 10⁻¹⁶ Ω m² in the ab plane and 513 along c, with a harmonic mean of 396.", "In this method it has few carriers, whose number rests on a slight overlap of the bands, so these figures are only rough.", "The remaining notes are on the crystal's structure and ground state.", "The crystal lies 93 meV per atom above another structure of this formula, a measured one (COD 1528384) in space group Pnma.", "The ground state's bands, in r²SCAN, touch or overlap only slightly, and that functional can close a real gap."]}, "run_times": {"this_property": ["r²SCAN single point with band energies, 2 runs (9 atoms, 384 k-points): 16 s (bands at 56 k-points) and 27 s (bands at 144 k-points) on 4 vCPUs (AMD EPYC).", "r²SCAN single point with band energies, 3 runs (9 atoms, 384 k-points, bands at 320 k-points): 16 to 18 s each on 16 vCPUs (AMD EPYC), summing to 50 s.", "BoltzTraP2, band interpolation and Boltzmann transport, 3 runs (9 atoms, 3 bands): from 3 s (56 irreducible k-points) to 4 s (320 irreducible k-points) on 4 vCPUs (AMD EPYC), summing to 10 s.", "Together these used 17 vCPU-minutes."]}}